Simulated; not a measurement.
{"formula": "Ca2[B3O4(OH)4]Cl", "space_group": "P2_1/c", "property": "spin–orbit splittings at the band edges", "method": {"name": "r²SCAN with spin–orbit coupling", "program": "dft", "known_error": "In our tests on 11 semiconductors with no atom heavier than tellurium, r²SCAN's split-off energies were typically 5% under the measured ones (in Carrier and Wei, arXiv:cond-mat/0403409), while its gaps are usually too narrow, and its spin splittings have had only one test against measurement (Sakano et al., arXiv:1205.3005)."}, "notes": ["The bands, and so the gap, were made self-consistent with spin–orbit coupling, with no atom moved.", "The crystal has an inversion, which with time reversal keeps every level twofold, so no band's spins are split.", "Coordinates of k are in the reciprocal axes of the conventional cell.", "The remaining notes are on the crystal's structure and ground state.", "The gap in r²SCAN is typically 20 to 30% too narrow, by our tests."], "structure": {"cell": {"a": 7.947, "b": 7.238, "c": 12.554, "beta": 93.71}, "sites": [["Ca", "4e", 0.0175, 0.1424, 0.2013], ["Ca", "4e", 0.4079, 0.6585, 0.7381], ["H", "4e", 0.1563, 0.2087, 0.9065], ["H", "4e", 0.2691, 0.5432, 0.5311], ["H", "4e", 0.3264, 0.2242, 0.116], ["H", "4e", 0.4507, 0.0704, 0.4184], ["B", "4e", 0.1004, 0.7272, 0.5859], ["B", "4e", 0.1701, 0.5872, 0.9285], ["B", "4e", 0.2964, 0.001, 0.6098], ["O", "4e", 0.0559, 0.1703, 0.8652], ["O", "4e", 0.0719, 0.7207, 0.9749], ["O", "4e", 0.1617, 0.5743, 0.8213], ["O", "4e", 0.1775, 0.6255, 0.1527], ["O", "4e", 0.2109, 0.5588, 0.5964], ["O", "4e", 0.2762, 0.0225, 0.4935], ["O", "4e", 0.2825, 0.1839, 0.6627], ["O", "4e", 0.4719, 0.5721, 0.1393], ["Cl", "4e", 0.3965, 0.5625, 0.3855]], "relaxed_in": "r²SCAN", "starting_structure": "a calculated one from the Materials Project"}, "values": {"r²SCAN_gap_without_the_coupling_eV": 6.36, "r²SCAN_gap_with_the_coupling_eV": 6.36, "valence_top_at": "zone-boundary point k = (0.5, 0, 0)", "conduction_bottom_at": "Γ", "valence_spin_splitting_meV": 0, "valence_spin_splitting_coefficient_α_eV_Å": 0, "conduction_spin_splitting_meV": 0, "conduction_spin_splitting_coefficient_α_eV_Å": 0}, "ground_state": {"method": "r²SCAN", "program": "dft", "energy_above_hull_meV_per_atom": 0, "magnetic_order": "none"}, "notes_on_the_results": {"notes": ["Without the coupling, neither edge is a threefold level that lies clear of the other bands, so no split-off energy is given."]}, "run_times": {"this_property": ["r²SCAN+SOC single point with band energies (72 atoms, 18 k-points, with a search for the band edges over many further k-points): 69 s on 16 vCPUs (AMD EPYC)."]}}